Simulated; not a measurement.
{"formula": "CaY2S4", "space_group": "Pnma", "property": "electric field gradients and quadrupole couplings", "method": {"name": "r²SCAN", "program": "dft", "known_error": "In our tests on 74 crystals, 83 quadrupole couplings of various elements lay typically 10% from the measured ones, and within 25% four times in five, though small ones can be far off."}, "notes": ["The gradients are for atoms at rest. Vzz is the tensor's principal value of largest size. A coupling is the size of eQVzz/h, for the isotope's tabulated quadrupole moment Q (Stone, IAEA, INDC(NDS)-0833, 2021). A site's number counts its element's sites in the structure's order.", "The remaining notes are on the crystal's structure and ground state.", "A crystal with this formula and space group has been made, but this one began from another, predicted structure, and needn't have the same arrangement of atoms.", "The gap in r²SCAN is typically 20 to 30% too narrow, by our tests."], "caution": "The crystal's structure or ground state is in some doubt; see the notes after the results.", "values": {"sites": {"Ca": {"Vzz_1e21_V_per_m2": 0.68, "asymmetry": 0.63, "isotope": "43Ca", "quadrupole_coupling_size_MHz": 0.672, "highest_NQR_line_MHz": 0.138}, "Y1": {"Vzz_1e21_V_per_m2": -3.41, "asymmetry": 0.66}, "Y2": {"Vzz_1e21_V_per_m2": 2.59, "asymmetry": 0.25}, "S1": {"Vzz_1e21_V_per_m2": -2.29, "asymmetry": 0.45, "Vzz_axis": "at 28° to its shortest bond (to Y)", "isotope": "33S", "quadrupole_coupling_size_MHz": 3.84, "highest_NQR_line_MHz": 1.98}, "S2": {"Vzz_1e21_V_per_m2": -1.9, "asymmetry": 0.26, "Vzz_axis": "towards a neighbouring Y", "isotope": "33S", "quadrupole_coupling_size_MHz": 3.19, "highest_NQR_line_MHz": 1.61}, "S3": {"Vzz_1e21_V_per_m2": -1.1, "asymmetry": 0.09, "Vzz_axis": "at 13° to its shortest bond (to Y)", "isotope": "33S", "quadrupole_coupling_size_MHz": 1.85, "highest_NQR_line_MHz": 0.926}, "S4": {"Vzz_1e21_V_per_m2": -2.45, "asymmetry": 0.56, "Vzz_axis": "along b", "isotope": "33S", "quadrupole_coupling_size_MHz": 4.11, "highest_NQR_line_MHz": 2.16}}}, "structure": {"cell": {"a": 11.997, "b": 3.927, "c": 14.092}, "sites": [["Ca", "4c", 0.247, 0.25, 0.1633], ["Y", "4c", 0.0626, 0.25, 0.3861], ["Y", "4c", 0.0887, 0.25, 0.9024], ["S", "4c", 0.092, 0.25, 0.5771], ["S", "4c", 0.2972, 0.25, 0.8176], ["S", "4c", 0.3696, 0.25, 0.5363], ["S", "4c", 0.4624, 0.25, 0.2834]], "relaxed_in": "r²SCAN", "starting_structure": "a calculated one from the Alexandria database"}, "ground_state": {"method": "r²SCAN", "program": "dft", "energy_above_hull_meV_per_atom": 22, "magnetic_order": "none"}, "notes_on_the_results": {"notes": ["By Löwdin's projections, S1's p orbital along the axis of Vzz holds 1.64 electrons, and the two across it 1.61 each on average; S2's p orbital along the axis of Vzz holds 1.64 electrons, and the two across it 1.63 each on average; S4's p orbital along the axis of Vzz holds 1.64 electrons, and the two across it 1.61 each on average. These counts move charge from anions to cations, so they compare only between sites with like neighbours, and to about 0.03 electron. In our tests an imbalance of under 0.2 electron followed the gradient poorly.", "The remaining notes are on the crystal's structure and ground state.", "The crystal lies 22 meV per atom above another structure of this formula, one from the Materials Project in space group Pnma too but with its atoms arranged differently."]}, "run_times": {"this_property": ["r²SCAN single point with electric field gradients (28 atoms, 56 k-points): 12 s on 16 vCPUs (AMD EPYC).", "r²SCAN single point (28 atoms, 56 k-points): 19 s on 16 vCPUs (AMD EPYC).", "Together these used 8.3 vCPU-minutes."]}}